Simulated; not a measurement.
{"formula": "WMoSe3S", "space_group": "P-6m2", "property": "piezoelectric response", "method": {"name": "r²SCAN+rVV10, from the Berry phases and stresses of strained cells, the Born charges and the vibrations at Γ, at 0 K, with the response to a field in r²SCAN", "program": "dft", "known_error": "In our tests of r²SCAN on three crystals like wurtzite, d₃₃ was 2 to 20% from the measured one, and a soft crystal's coefficients, or those whose electrons' and atoms' parts largely cancel, can be much further off."}, "notes": ["The coefficients are the independent ones of one domain, in Voigt's notation, with x along a and y in the plane of a and b. e is for a held strain, and d for a free crystal. Both change sign in the inverted crystal.", "The values leave out spin–orbit coupling."], "caution": "Some of these results are doubtful; see the notes after them.", "structure": {"cell": {"a": 3.267, "c": 25.942}, "sites": [["W", "1a", 0, 0, 0], ["W", "1b", 0, 0, 0.5], ["Mo", "2h", "1/3", "2/3", 0.2458], ["Se", "2g", 0, 0, 0.1814], ["Se", "2g", 0, 0, 0.3102], ["Se", "2h", "1/3", "2/3", 0.4353], ["S", "2h", "1/3", "2/3", 0.059]], "relaxed_in": "r²SCAN+rVV10", "starting_structure": "a calculated one from the Alexandria database"}, "values": {"largest_longitudinal_e_C_per_m2": 0.09, "largest_longitudinal_d_pC_per_N": 0.5, "largest_shear_d_pC_per_N": 1.1, "size_of_hydrostatic_d_pC_per_N": 0.0, "largest_longitudinal_g_mV_m_per_N": 4.0, "largest_thickness_coupling_k2_percent": 0.0, "largest_shear_thickness_coupling_k2_percent": 0.1, "largest_clamped_film_e31f_C_per_m2": 0.11, "largest_harvesting_figure_GPa": 0.09, "e_C_per_m2": {"e22": 0.09}, "d_pC_per_N": {"d22": 0.5}, "elastic_constants_GPa": {"C11": 207, "C12": 47.8, "C13": 10.9, "C33": 48.2, "C44": 15.8}}, "ground_state": {"method": "r²SCAN+rVV10", "program": "dft", "energy_above_hull_meV_per_atom": 11, "magnetic_order": "none"}, "notes_on_the_results": {"notes": ["The longitudinal e is largest in size along the lattice's [1 −1 0], at +0.09 C/m². Of that, +0.04 comes from the electrons with the atoms held, and +0.05 from the atoms' shifts.", "A plate's most nearly longitudinal thickness vibration has a coupling k² of under 0.1%, however the plate is cut. A shear thickness vibration's k² is up to 0.1%, with the normal along a. Its motion is along (x, y, z) = (0.00, 1.00, 0.00), with an e of 0.09 C/m² in size and a stiffness at zero field of 79.6 GPa. The static permittivity along that normal is 15.2.", "In a film that its substrate holds in the plane, the transverse coefficient e₃₁,f, which is the charge on its faces for a stretch in the plane, is up to 0.11 C/m² in size, with the film's normal along the lattice's [1 −1 0]. With that normal, e₃₁,f is −0.11 C/m² for a stretch along (x, y, z) = (0.50, 0.87, 0.00), against 0.00 for one across that. Of the −0.11, −0.05 comes from the electrons with the atoms held, and −0.06 from the atoms' shifts, to which the vibration at 290 cm⁻¹ (62% Mo and 38% Se, by kinetic energy) gives −0.10. The harvesting figure e₃₁,f²/ε is up to 0.09 GPa, with the normal along the lattice's [1 −1 0], where the film's relative permittivity is 15.2.", "In size, the largest longitudinal d is 0.5 pC/N, along the lattice's [1 −1 0]. The largest voltage coefficient g of a plate with electrodes on its faces, which is d over the free crystal's permittivity, both along its normal, is 4.0 mV m/N, along the lattice's [1 −1 0]. The largest shear coefficient of any cut is 1.1 pC/N in size, with the field along a, and the shear in a plane that contains the field. The crystal isn't polar, so an equal pressure on all sides gives no polarisation.", "No total e here reaches 0.1 C/m², and two programs' values can differ by 0.02 C/m², so e and the figures that follow from it are rough.", "The lowest vibration at Γ, at 16 cm⁻¹, is too near zero to tell whether the crystal would distort.", "The remaining notes are on the crystal's structure and ground state.", "The crystal's relaxation began in space group P3m1 with 12 atoms in the primitive cell, and ended within 0.03 Å of the higher symmetry of space group P-6m2.", "At its size, the gap in r²SCAN+rVV10 is typically 20 to 40% too narrow, by our tests, and can be under half the real one."]}, "run_times": {"this_property": ["r²SCAN+rVV10 finite-difference Γ-point phonons with their ground state (12 atoms, 200 k-points): 3.8 min on 16 vCPUs (Intel Xeon).", "r²SCAN DFPT permittivity and Born charges with their ground state (12 atoms, 200 k-points, 392-point k-mesh for the density and further k-points of its own for the field's response): 47 s on 16 vCPUs (AMD EPYC).", "r²SCAN+rVV10 single point with Berry-phase polarisation, 3 runs (12 atoms, 392 k-points): 48 to 49 s each on 4 vCPUs (Intel Xeon), summing to 2.4 min.", "r²SCAN+rVV10 single point with Berry-phase polarisation, 2 runs (12 atoms, 392 k-points): 46 s each on 16 vCPUs (Intel Xeon).", "Together these used 1.8 vCPU-hours."]}}